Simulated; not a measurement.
{"subject": "Diffusion of one Ag adatom on 4H-SiC(0001), with one H on each top Si atom", "series": ["Adatoms on 4H-SiC(0001), with one H on each top Si atom, in which the adatom changes"], "substrate": "The cell has C₄₈H₂₄Si₄₈ and one adatom, in 10.65 × 10.65 Å at 120°, and is 26.3 Å high. The slab was cut from the bulk crystal, with 4 bilayers and an H-capped back. The lowest bilayer and its H are held. Its lattice constants are r²SCAN+rVV10's. It ends on a hexagonally stacked bilayer, which is one of this polytype's two sorts of terrace. The clean slab was relaxed in each semilocal method, also from one random shake, which found nothing lower by over 0.02 eV.", "method": {"r²SCAN+rVV10": "Plane-wave PAW in the DFT code, with a cutoff of 510 eV (the middle of a smooth one), 2 × 2 k-points centred on Γ, Gaussian smearing of 0.01 eV extrapolated to zero, and a dipole correction. Spin is collinear, with a free moment. Each site and saddle is converged to 0.03 eV/Å on DFT's own forces, and each saddle's DFT curvature along its path is negative or nearly zero, unless a doubt says otherwise. Forces had an SCF tolerance of 1e-6 eV an atom, which is looser than the default. Each energy had the default, and the program's search for lower electronic states.", "rev-vdW-DF2": "Converged in the same way in the same cell, with a cutoff of 510 eV. Its points began at r²SCAN+rVV10's, and it had no search of its own for other sites or paths.", "PBEsol": "Converged in the same way in the same cell, with a cutoff of 510 eV. Its points began at r²SCAN+rVV10's, and it had no search of its own for other sites or paths.", "HSE06+D3(BJ)": "Single points on r²SCAN+rVV10's structures, at 510 eV, with the search for lower electronic states. D3 has its published weights, under which its coefficients can jump along a path, so the barriers are HSE06's without it. Only each route's highest saddle was repeated.", "search": "The learned potential PET-MAD-S v1.6.0 and then PET-OMAD-S v1.0.0, corrected to this case's 88 r²SCAN+rVV10 points, proposed the structures. From 6 unlike places it found 5 sites and traced 4 paths between sites. Exchange with the surface's atoms isn't covered. Every energy here is DFT's, but which sites a saddle joins, and the stability of each point in other directions, rest on that corrected potential. Two uncorrected potentials also relaxed starts on and between the surface's caps. DFT tried 4 proposals of theirs, which gave no site under the lowest until then. Routes that stop at a minimum beneath the surface weren't sought.", "left_out": "The energies have no zero-point or thermal part, and no spin–orbit coupling. The cell is neutral, and the surface has no defects but those named."}, "known_errors": ["Against 87 measured barriers on flat faces, mostly of metals, r²SCAN+rVV10's median error is 26% (0.08 eV), more often too high than too low, which misses our mark of 20%. Between cases that share an adatom or a substrate and differ by over 0.1 eV, it has the right order in 169 of 186 pairs, with a mean error of 47% of the mean difference. The measurements have errors too, and those of different laboratories sometimes differ severalfold. Only 9 of them aren't on metals (Ge(001), Si(001), TiO2(110), graphene), and there the median error is 31% (0.09 eV), or 26% in PBEsol.", "Against 26 measured adsorption energies of metal atoms, nearly all on metals, r²SCAN+rVV10's median error is 26% (0.53 eV; always guessing the measured median gives 15%), and it binds too strongly in 21. That misses our mark of 10%.", "A harder search from other starts, begun on another potential, was made for 19 random cases of this sort (4 slower ones, on the less symmetric faces above all, had not ended, and may do worse). It changed 1 of 18 barriers by over 0.03 eV (+0.12 eV), and 3 more had a value in only one of the searches. Rearranged structures are only met by chance, and it met one over 0.1 eV below the usual search's lowest in 4 of those cases. In one its lowest site was 0.1 eV (3%) lower.", "Thicker or wider slabs of this sort weren't tried with an adatom."], "meanings": "An adsorption energy is from the clean slab and the free atom, and is negative where the atom binds. A barrier for hopping is the highest saddle on the lowest route that was found from the adatom's lowest site to a copy of it, less that site's energy. A structure counts as rearranged, and not as a site, if an atom of the slab has left its place, or if the adatom lies over 2 Å below where it would touch the slab from above (by covalent radii). Hydrogen isn't counted in that height, and at a site the hydrogens may have turned, and one may have left its atom, by up to 4.2 Å.", "doubts": ["Some of these results are doubtful; see the notes after them."], "energies_eV": {"barrier for hopping, in the easiest direction": {"r²SCAN+rVV10": 0.019, "rev-vdW-DF2": 0.002, "PBEsol": 0.045}, "adsorption energy": {"r²SCAN+rVV10": -0.379, "rev-vdW-DF2": -0.254, "PBEsol": -0.406, "HSE06+D3(BJ)": -0.373}, "adsorption energy in a structure with a surface bond to H opened": {"r²SCAN+rVV10": 0.042, "rev-vdW-DF2": 0.162, "PBEsol": -0.07}}, "not_found": ["HSE06 has no barrier for hopping in the easiest direction, as it puts the saddle's structure 0.007 eV below the site's."], "agreement_between_methods": ["The barrier for hopping spans 0.043 eV among these 3 methods, or 195% of their mean size.", "The adsorption energy spans 0.152 eV among these 4 methods, or 43% of their mean size.", "The adsorption energy in a structure with a surface bond to H opened spans 0.232 eV among these 3 methods, or 254% of their mean size.", "They disagree on the sign of the adsorption energy in a structure with a surface bond to H opened."], "rates_per_second": {"about": "At 25, 100, 250 and 400 °C, for crossing one copy of that saddle from the site that its barrier counts from, by transition-state theory with no tunnelling or recrossing. Every method takes r²SCAN+rVV10's prefactors, which treat the adatom alone, on a held slab, as a quantum harmonic oscillator. The prefactors haven't been checked against measurements, and an error of 0.1 eV in a barrier changes a rate 49-fold at 25 °C and 5.6-fold at 400 °C.", "hopping, in the easiest direction": {"prefactor": "4.7e11, 4.7e11, 4.7e11, 4.7e11 (from vibrations of 0.7, 0.7 and 1.4 THz at the site, and 1.0 and 1.5 THz across the saddle)", "note": "The barrier is under 3 kT from 25 °C in r²SCAN+rVV10, rev-vdW-DF2 and PBEsol. The motion is then no longer by separate hops, and the rate is only a scale.", "r²SCAN+rVV10": "2.2e11, 2.6e11, 3.1e11, 3.4e11", "rev-vdW-DF2": "4.3e11, 4.4e11, 4.5e11, 4.5e11", "PBEsol": "8.1e10, 1.2e11, 1.7e11, 2.2e11", "fastest_over_slowest": "5.3, 3.8, 2.6, 2.1"}}, "routes_in_r²SCAN+rVV10": {"barrier for hopping, in the easiest direction": "Routes of this height span the whole plane. On the corrected potential one of them has 6 moves, of 0.6, 0.5, 0.6, 0.6, 0.5 and 0.6 Å, and advances by (2.7, -1.5) Å."}, "sites_and_saddles_in_r²SCAN+rVV10": {"lowest site": {"nearest_neighbours_A": "2 H at 2.26, 1 H at 2.27, 2 Si at 3.43, 1 Si at 3.44", "height_over_the_clean_slab's_outermost_atom_A": 1.44, "most_displaced_atom_of_the_slab": "H, by 0.02 Å", "adatom's_Bader_charge_e": 0.0, "adatom's_Hirshfeld_moment_muB": 0.75, "cell's_moment_muB": 1.0, "highest_filled_and_lowest_empty_level_at_the_sampled_k_points_from_the_vacuum_eV": {"r²SCAN+rVV10": [-4.35, -3.79], "HSE06+D3(BJ)": [-4.28, -3.53]}, "atoms_around_the_adatom_A": "Ag 0.00 0.00 0.00; H -0.87 -1.52 -1.43; H -0.87 1.52 -1.43; H 1.76 0.00 -1.43; Si -0.88 -1.54 -2.94; Si -0.88 1.54 -2.94; Si 1.78 0.00 -2.94; H -3.54 0.00 -1.43; H 1.78 -3.07 -1.43; H 1.78 3.07 -1.43; C -1.77 0.00 -3.55; C 0.89 -1.54 -3.55; C 0.89 1.54 -3.55"}, "saddle of the hop": {"energy_over_the_lowest_site_eV": 0.019, "nearest_neighbours_A": "2 H at 2.15, 1 H at 3.05, 1 H at 3.07, 2 Si at 3.42", "height_over_the_clean_slab's_outermost_atom_A": 1.54, "most_displaced_atom_of_the_slab": "H, by 0.03 Å", "adatom's_Bader_charge_e": 0.0, "adatom's_Hirshfeld_moment_muB": 0.77, "cell's_moment_muB": 1.0, "highest_filled_and_lowest_empty_level_at_the_sampled_k_points_from_the_vacuum_eV": {"r²SCAN+rVV10": [-4.41, -3.79], "HSE06+D3(BJ)": [-4.34, -3.53]}, "adatom's_rough_share_of_the_motion_along_the_path": 0.98, "atoms_around_the_adatom_A": "Ag 0.00 0.00 0.00; H 1.32 0.74 -1.53; H -1.30 -0.77 -1.53; H -1.31 2.28 -1.54; H 1.33 -2.30 -1.54; Si -1.32 -0.78 -3.05; Si 1.35 0.76 -3.05; C 0.46 -0.78 -3.65; Si -1.32 2.29 -3.03; Si 1.34 -2.32 -3.03"}, "other site 1": {"energy_over_the_lowest_site_eV": 0.014, "nearest_neighbours_A": "2 H at 2.18, 1 H at 2.84, 1 H at 3.30, 2 Si at 3.43", "height_over_the_clean_slab's_outermost_atom_A": 1.55, "most_displaced_atom_of_the_slab": "H, by 0.02 Å", "adatom's_Bader_charge_e": 0.0, "adatom's_Hirshfeld_moment_muB": 0.77, "cell's_moment_muB": 1.0, "highest_filled_and_lowest_empty_level_at_the_sampled_k_points_from_the_vacuum_eV": {"r²SCAN+rVV10": [-4.41, -3.78]}, "atoms_around_the_adatom_A": "Ag 0.00 0.00 0.00; H -0.27 1.51 -1.54; H -0.27 -1.52 -1.54; H 2.38 0.00 -1.55; H -2.92 0.00 -1.55; Si -0.27 1.54 -3.05; Si -0.27 -1.54 -3.05; C -1.16 0.00 -3.66; Si 2.39 0.00 -3.04; H 2.39 3.08 -1.55; H 2.39 -3.08 -1.55"}, "structure with a surface bond to H opened": {"found": "Apart from the search, by a relaxation that began with the atom inside such a bond. Here one Si–H bond has gone from 1.49 to 3.66 Å, with that H 1.66 Å from the adatom. Any other method relaxed this structure.", "nearest_neighbours_A": "1 H at 1.66, 1 Si at 2.44", "height_over_the_clean_slab's_outermost_atom_A": 0.93, "most_displaced_atom_of_the_slab": "H, by 2.26 Å, with its neighbours 1 Ag at 1.66 Å", "adatom's_Hirshfeld_moment_muB": 0.29, "atoms_around_the_adatom_A": "Ag 0.00 0.00 0.00; H 1.25 0.01 1.09; Si 0.24 0.00 -2.42; H -2.38 -1.53 -0.93; H -2.38 1.53 -0.93; H 0.24 -3.07 -0.94; H 0.24 3.07 -0.93; H 2.93 -1.54 -0.93; H 2.93 1.55 -0.93; C -0.64 -1.54 -3.05; C -0.64 1.55 -3.05; C 2.03 0.00 -3.03; Si -2.40 -1.54 -2.43; Si -2.40 1.54 -2.43; Si 0.25 -3.08 -2.43; Si 0.25 3.08 -2.43; Si 2.92 -1.54 -2.41; Si 2.92 1.54 -2.41"}}, "clean_surface": {"band_edges_on_a_Γ_centred_3x3_mesh_from_the_vacuum_eV": {"r²SCAN+rVV10": [-6.13, -3.29], "HSE06+D3(BJ)": [-6.49, -3.07]}, "the_same_at_the_k_points_of_the_adatom's_runs,_which_can_miss_the_edges": {"r²SCAN+rVV10": [-6.13, -3.29], "HSE06+D3(BJ)": [-6.49, -3.07]}}, "free_atom": {"moment_muB": {"r²SCAN+rVV10": 1.0, "rev-vdW-DF2": 1.0, "PBEsol": 1.0, "HSE06+D3(BJ)": 1.0}}, "notes_on_the_results": {"doubts": ["The search's lowest site opens no bond of the surface's caps. A separate start, with the atom inside one of the surface's bonds to H, ended with one Si–H bond open, 0.42 eV higher in r²SCAN+rVV10. That is only a local minimum, and other such structures, which can be far lower, weren't sought.", "The search in r²SCAN+rVV10 ended with a site or path that DFT hadn't converged and that might change a barrier."]}, "run_times": ["r²SCAN+rVV10 relaxation of a clean slab (120 atoms): 69 s on 16 vCPUs (AMD EPYC).", "search for sites and paths on the learned potential PET-MAD-S v1.6.0 (121 atoms): 219 s on 16 vCPUs (AMD EPYC).", "r²SCAN+rVV10 single points that steer the search in the DFT code, 14 runs (121 atoms): 51 to 372 s each on 16 vCPUs (AMD EPYC 9755, Intel Xeon, Intel Xeon 6975P-C).", "search for sites and paths on the learned potential PET-OMAD-S v1.0.0, corrected to the DFT points so far, 7 runs (121 atoms): 124 to 578 s each on 16 vCPUs (AMD EPYC, Intel Xeon).", "r²SCAN+rVV10 points that settle a minimum, and its search for lower states, in the DFT code, 7 runs (121 atoms): 199 to 583 s each on 16 vCPUs (AMD EPYC, Intel Xeon).", "r²SCAN+rVV10 points that settle a saddle, and its search for lower states, in the DFT code, 7 runs (121 atoms): 230 to 2,015 s each on 16 vCPUs (AMD EPYC, Intel Xeon).", "search for sites between the caps, on the learned potential PET-MAD-S v1.6.0 (121 atoms): 68 s on 16 vCPUs (AMD EPYC).", "search for sites between the caps, on the learned potential PET-OMat-S v1.0.0 (121 atoms): 49 s on 16 vCPUs (AMD EPYC).", "r²SCAN+rVV10 single point of a clean slab, with the search for lower states, in the DFT code (120 atoms): 82 s on 16 vCPUs (AMD EPYC).", "r²SCAN+rVV10 states of a free atom in the DFT code (1 atoms): 31 s on 8 vCPUs (AMD EPYC).", "r²SCAN+rVV10 single point of a clean slab, for its band edges, in the DFT code (120 atoms): 12 s on one H200.", "r²SCAN+rVV10 points that settle a minimum, and its search for lower states, in the DFT code (121 atoms): 62 s on one H100.", "rev-vdW-DF2 relaxation of a clean slab, 2 runs (120 atoms): 32 to 186 s each on 16 vCPUs (Intel Xeon, Intel Xeon 6975P-C).", "rev-vdW-DF2 points that settle a minimum, and its search for lower states, in the DFT code (121 atoms): 41 s on one H100.", "PBEsol relaxation of a clean slab, 2 runs (120 atoms): 14 to 62 s each on 16 vCPUs (AMD EPYC, Intel Xeon 6975P-C).", "PBEsol points that settle a minimum, and its search for lower states, in the DFT code (121 atoms): 33 s on one H100.", "r²SCAN+rVV10 single points for the adatom's vibrations in the DFT code, 2 runs (121 atoms): 175 to 272 s each on 16 vCPUs (AMD EPYC, Intel Xeon).", "rev-vdW-DF2 single point of a clean slab, with the search for lower states, in the DFT code (120 atoms): 129 s on 16 vCPUs (Intel Xeon).", "rev-vdW-DF2 states of a free atom in the DFT code (1 atoms): 23 s on 8 vCPUs (AMD EPYC).", "rev-vdW-DF2 points that settle a minimum, and its search for lower states, in the DFT code, 3 runs (121 atoms): 366 to 708 s each on 16 vCPUs (AMD EPYC, Intel Xeon).", "rev-vdW-DF2 points that settle a saddle, and its search for lower states, in the DFT code, 2 runs (121 atoms): 349 to 3,354 s each on 16 vCPUs (AMD EPYC, Intel Xeon).", "PBEsol single point of a clean slab, with the search for lower states, in the DFT code (120 atoms): 102 s on 16 vCPUs (Intel Xeon).", "PBEsol states of a free atom in the DFT code (1 atoms): 12 s on 8 vCPUs (AMD EPYC).", "PBEsol points that settle a minimum, and its search for lower states, in the DFT code, 3 runs (121 atoms): 295 to 759 s each on 16 vCPUs (Intel Xeon).", "PBEsol points that settle a saddle, and its search for lower states, in the DFT code, 2 runs (121 atoms): 146 to 984 s each on 16 vCPUs (AMD EPYC, Intel Xeon).", "HSE06+D3(BJ) single point of a clean slab, with the search for lower states, in the DFT code (120 atoms): 382 s on 32 vCPUs (AMD EPYC).", "HSE06+D3(BJ) states of a free atom in the DFT code (1 atoms): 24 s on 8 vCPUs (AMD EPYC).", "HSE06+D3(BJ) single point of a clean slab, for its band edges, in the DFT code (120 atoms): 96 s on 32 vCPUs (AMD EPYC 9755).", "HSE06+D3(BJ) single points, with the search for lower states, in the DFT code (121 atoms): 49 s on one H100."]}